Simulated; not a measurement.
{"formula": "Ba5Sr3Pt2", "space_group": "Ibam", "property": "orbital make-up of the electronic states", "method": {"name": "r²SCAN, with Löwdin's projections of the states", "program": "our DFT code", "known_error": "In our tests on 61 crystals, our DFT code and VASP agreed within 0.05 eV on a centre and 1 point on a share nine times in ten, but another choice of orbitals often changes a share by 10 to 60% of itself, and typically moves a centre by 0.1 eV, or by 0.3 for an early metal's d and 0.7 for a metal's p."}, "notes": ["Our DFT code projects the states on free atoms' orbitals, made orthogonal by Löwdin's method, and our own script averages over energy, so counts and shares are approximate.", "The values leave out spin–orbit coupling.", "The remaining notes are on the crystal's structure and ground state.", "r²SCAN can give a metal moments that are too large, or that the real one lacks, and can choose the wrong order."], "caution": "Some of these results are doubtful; see the notes after them.", "values": {"filled_shells": null, "shares_at_the_fermi_level_percent": null}, "structure": {"cell": {"a": 12.652, "b": 17.889, "c": 8.979}, "sites": [["Ba", "4a", 0, 0, 0.25], ["Ba", "8g", 0, 0.2582, 0.25], ["Ba", "8j", 0.2373, 0.3772, 0], ["Sr", "4b", 0.5, 0, 0.25], ["Sr", "8j", 0.2384, 0.6217, 0], ["Pt", "8j", 0.0024, 0.6228, 0]], "relaxed_in": "r²SCAN", "starting_structure": "a calculated one from the Alexandria database"}, "ground_state": {"method": "r²SCAN", "program": "our DFT code", "energy_above_hull_meV_per_atom": 36, "magnetic_order": "ferromagnetic", "kind_of_order_is_decided_in_this_method": false}, "notes_on_the_results": {"notes": ["A run for this analysis departs from the ground state's: a moment differs by 0.41 μB. So one of the two isn't converged, or they are in different states. For that reason its figures, which follow, don't count as the crystal's values. Filled states per atom, of the shells that this analysis covers, with their centre, and in brackets their mean energies around the 10% and the 90% mark: Ba 5p, 6.0 electrons at −14.50 eV (−14.89 to −14.19); Pt 5d, 9.5 electrons at −2.99 eV (−3.21 to −2.68). Energies are from the Fermi level, and states are counted down to −12 eV, or −17 for Ba 5p. A shell may have gaps between its marks, and a little weight in a distant band can pull either one far out.", "A run for this analysis departs from the ground state's: a moment differs by 0.41 μB. So one of the two isn't converged, or they are in different states. For that reason its figures, which follow, don't count as the crystal's values. States at the Fermi level, per eV and per atom of each element: Ba 5d 0.877, Sr 4d 0.514 and Pt 5d 0.044. So the states there are 57% Ba 5d, 20% Sr 4d, 1% Pt 5d and 21% in other orbitals. The d shells of Ba and Sr are wide enough to take in part of their neighbours' states, so their shares can be too high. All the states, of both spins, per eV and atom: 0.763 at the Fermi level. Below it they average 0.726 over 0.3 eV and 0.690 over 1.5 eV, and above it 0.819 and 1.447. Within 1.5 eV of the Fermi level, and averaged over about 0.1 eV, that density is highest (2.15) at +1.45 eV. It is lowest (0.37) at the lower end of that range.", "The remaining notes are on the crystal's structure and ground state.", "The magnetic order is undecided, since the lowest states are too close to rank with confidence."]}, "run_times": {"this_property": ["Our DFT code, r²SCAN single point with density of states, 8 runs (20 atoms, 9×9×9 k-mesh for the density of states, spin-polarised): from 5.4 min (5×5×5 k-mesh) to 53 min (8×8×8 k-mesh) on 16 vCPUs, summing to 3.9 h.", "Of these, the runs added for the analysis of the shells (methods run: r²SCAN) used 30 vCPU-hours.", "Of these, the runs added for the analysis of the Fermi level (methods run: r²SCAN) used 32 vCPU-hours.", "A calculation may also rest on runs that weren't added for it."]}}